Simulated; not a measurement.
{"formula": "CaCu2GaF8", "space_group": "C2/m", "property": "orbital make-up of the electronic states", "method": {"name": "r²SCAN+U (U = 3 eV on Cu), with Löwdin's projections of the states", "program": "our DFT code", "known_error": "In our tests on eleven compounds of Cr to Ni, VASP's U, which acts on other orbitals than our DFT code's, gave the d states 1 to 9 points more of the valence edge, in one made the lowest empty state another band's, and moved the d states' centre up by up to 0.4 eV and the anion's p down by up to 0.6 in the five where those were compared, while another choice of orbitals often changes a share by 10 to 60% of itself."}, "notes": ["Our DFT code projects the states on free atoms' orbitals, made orthogonal by Löwdin's method, and our own script averages over energy, so counts and shares are approximate.", "A shell's centre is the mean energy of the middle 80% of its filled states, over all its element's atoms, and its marks are the means around their 10% and 90% points. Its count includes its share of the bonds, so a formally empty shell has one too.", "What a shell has below the lowest energy that is counted, as in the 2s bands of N, O and F, is left out, so its count can be short.", "Energies are from the Fermi level, and states are counted down to −12 eV, or −17 for Ga 4s. A shell may have gaps between its marks, so its centre is a mean and needn't be a level. Weight in a distant band can pull a mark far out, and the centre too.", "The U lowers the filled states of the shell that it acts on and raises the empty ones, so these figures depend on its size.", "Densities of states are of both spins, and are converged to about 5%, except beside narrow peaks and in dips. Those at the Fermi level are averaged over about 0.1 eV, so beside a steep edge they take in its tail.", "The rest of the states lies in shells that aren't named, such as most elements' outer s, or in no orbital, as between the atoms. Most metals' empty p shells aren't projected on, so their neighbours' counts and shares take in part of that weight.", "The empty d shell of Ca is projected on for the shares, and not for the counts.", "The d shell of Ca is wide enough to take in part of the neighbours' states, so its weight at the Fermi level can be too high.", "The remaining notes are on the crystal's structure and ground state.", "r²SCAN+U can choose the wrong magnetic order, or give one to a crystal that really has none."], "caution": "The crystal's structure or ground state is in some doubt; see the notes after the results.", "values": {"filled_shells": {"Cu 3d": {"electrons_per_atom": 9.5, "centre_eV": -2.98, "lower_mark_eV": -5.5, "upper_mark_eV": -1.9}, "Ga 4s": {"electrons_per_atom": 0.4, "centre_eV": -9.41, "lower_mark_eV": -9.5, "upper_mark_eV": -7.7}, "Ga 4p": {"electrons_per_atom": 0.5, "centre_eV": -7.41, "lower_mark_eV": -8.0, "upper_mark_eV": -5.5}, "F 2p": {"electrons_per_atom": 5.7, "centre_eV": -5.88, "lower_mark_eV": -7.7, "upper_mark_eV": -4.3}}, "states_at_the_fermi_level_per_eV_per_atom": 0.5, "mean_states_per_eV_per_atom_in_ranges_from_the_fermi_level": {"−1.5 to 0 eV": 0.053, "−0.3 to 0 eV": 0.26, "0 to 0.3 eV": 0.29, "0 to 1.5 eV": 0.059}, "shares_at_the_fermi_level_percent": {"Cu 3d": 83, "F 2p": 12, "the rest": 4}, "states_at_the_fermi_level_per_eV_per_atom_of_its_element": {"Ca 3d": 0.019, "Cu 3d": 2.49, "Ga 4s": 0.017, "Ga 4p": 0.013, "F 2p": 0.091}}, "structure": {"cell": {"a": 6.861, "b": 6.773, "c": 6.601, "beta": 94.68}, "sites": [["Ca", "2a", 0, 0, 0], ["Cu", "4i", 0.4838, 0, 0.743], ["Ga", "2c", 0, 0, 0.5], ["F", "4i", 0.2777, 0, 0.5145], ["F", "4i", 0.3194, 0, 0.0241], ["F", "8j", 0.0049, 0.1896, 0.7129]], "relaxed_in": "r²SCAN+U (U = 3 eV on Cu)", "starting_structure": "a calculated one from the Alexandria database"}, "ground_state": {"method": "r²SCAN+U", "program": "our DFT code", "energy_above_hull_meV_per_atom": 87, "magnetic_order": "ferromagnetic", "kind_of_order_is_decided_in_this_method": false}, "notes_on_the_results": {"notes": ["Within 1.5 eV of the Fermi level the density of states, per eV and atom and averaged over about 0.1 eV, is highest (0.50) at the Fermi level. It stays above half of that from −0.18 to +0.18 eV. Unaveraged, it is under 0.002, as in a gap or a very light band, from about −1.92 to −0.27 eV.", "The remaining notes are on the crystal's structure and ground state.", "The lowest calculated mixture of competing phases rests on the fitted energy of Cu, with which that metal's compounds are usually off by 0.1 eV for each of its atoms, and seldom by over 0.3. Alloys and other metal-rich compounds of Cu are left out in r²SCAN+U, and one of them might lower the mixture.", "The magnetic order is undecided, since the lowest states are too close to rank with confidence.", "The electrons with a U may settle in several states, and this is the lowest that a search found in this cell.", "The ground state's Fermi level lies about 0.2 eV above a gap of about 1.7 eV, with 1 electron between them for every 12 atoms, and about 0.2 eV below a gap of about 1.6 eV, with 1 hole between them for every 12 atoms.", "The crystal comes out as a metal with its U, which suits insulators: a U favours moments, and an order of charges or orbitals that would open a gap can be missed."]}, "run_times": {"this_property": ["Our DFT code, r²SCAN+U single point with density of states, 2 runs (12 atoms, 384 k-points, 1,960-point k-mesh for the density of states, spin-polarised): 73 to 92 s each on 16 vCPUs (AMD EPYC).", "Of these, the runs added for the analysis of the shells (methods run: r²SCAN+U) used 19 vCPU-minutes.", "Of these, the runs added for the analysis of the Fermi level (methods run: r²SCAN+U) used 25 vCPU-minutes.", "A calculation may also rest on runs that weren't added for it."]}}